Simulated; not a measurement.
{"formula": "LiVSi2O6", "space_group": "C2/c", "property": "barrier to an ion's migration", "of": {"ion": "Li", "charge": 1, "mechanism": "vacancy", "path": "the easiest that leads in all three directions"}, "method": {"name": "r²SCAN+U (U = 1 eV on V) in a supercell, on paths from nudged elastic bands in the learned potential PET-OMat", "program": "The DFT code, with UPET 0.3.1 and ASE 3.30 for the paths", "known_error": ""}, "notes": ["The barrier is the least energy, above the lowest form of one isolated vacancy, at which the hops that were found join into one network in three directions. The energy to make the vacancy, its binding to other defects, and zero-point motion are left out.", "The supercell has 60 atoms and repeats every 8.6 Å, with the crystal's lattice held. The vacancy is made by removing Li⁺, against a uniform background charge, so no polaron goes with it.", "The potential's own figures and the size corrections come from structures that the learned potential PET-OMat relaxed and DFT didn't. The potential was trained on PBE, and has no notion of charge.", "Each energy has its own size correction, for the strain between the defect and its periodic copies, which the potential finds in a cell of 300 atoms. By a sum over point charges, the charge's interaction with its copies makes the barrier too high by about 0.6 eV divided by the static permittivity, which wasn't calculated.", "The search follows a limited number of forms and hops, and can miss a lower path.", "Fixed settings of the search for hops, unless a run says otherwise: BFGS relaxes the defect's forms to 0.015 eV/Å or for 150 steps, whichever comes first. Each hop is first relaxed halfway along, in up to 5 of the roomiest ways past the atoms in between. Only hops that may bear on a barrier, and a few more, get a band, by one of those ways. Another way gets one only if its middle lies below that band's top, so a lower way can be missed. A band starts with 5 to 9 images between its ends, and has springs of 1 eV/Å² and the improved tangent. FIRE moves it to 0.3 eV/Å or for 25 steps, and then, with its top image climbing and looser limits for the others, to 0.04 eV/Å or for 80 steps. A band that passes a resting place is split there. A top image that hasn't settled is then moved on its own, by BFGS. A hop is given up if its ends relax to other places, if over 0.12 eV/Å is left on its top image, or if an atom jumps over 2.2 Å between images. In a larger cell BFGS relaxes each form and saddle to 0.01 eV/Å or for 110 steps, with a saddle kept from moving along its unstable mode, or along its band if none is found. It counts as lost there if its fastest atom's distance to one of its 4 nearest neighbours changes by over 0.3 Å. Any band still running 120 minutes into the search is stopped, and so is any relaxation at 180 minutes.", "Fixed settings of the denser bands in PET-OMat: up to 12 hops that still have no saddle, and may decide the easiest path or the barrier that was asked for, get such bands from two starts, and keep the lower. Those have 7 to 35 images between their ends, whatever number the run has set, and springs of 5 eV/Å². FIRE moves them whole for up to 250 steps, and only then do their top images climb, by BFGS. They are given up 220 minutes into the search, and in this potential the search's other two limits on time are 180 minutes longer than usual.", "Fixed settings of DFT's correction of a hop: it takes up to 10 quasi-Newton steps, which start from the potential's force constants and move no atom over 0.2 Å. They end once the next is predicted to change the energy by under 0.02 eV, or 0.06 after the last that is allowed, and that change is added. A saddle whose first forces reach 0.15 eV/Å (rms) is also tested by a step off it, if any step is left.", "The remaining notes are on the crystal's structure and ground state.", "In our tests on oxides, the gap in r²SCAN with a U missed measured ones by 0.5 eV on average, and was about as often too wide as too narrow.", "r²SCAN+U can choose the wrong magnetic order, or give one to a crystal that really has none."], "caution": "Some of these results are doubtful; see the notes after them.", "structure": {"cell": {"a": 9.647, "b": 8.597, "c": 5.32, "beta": 109.63}, "sites": [["Li", "4e", 0, 0.2402, 0.25], ["V", "4e", 0, 0.5933, 0.25], ["Si", "8f", 0.2025, 0.0909, 0.7289], ["O", "8f", 0.1176, 0.4122, 0.1581], ["O", "8f", 0.1288, 0.2597, 0.6675], ["O", "8f", 0.1444, 0.0007, 0.4425]], "relaxed_in": "r²SCAN+U (U = 1 eV on V)", "starting_structure": "a measured one from the Crystallography Open Database"}, "values": {"barrier_in_all_three_directions_eV": 1.96, "hops_calculated_in_DFT": [{"between": "two Li sites", "length_Å": 4.66, "direction": "along ⟨101⟩", "saddle_above_the_lowest_form_eV": 1.76}, {"between": "two Li sites", "length_Å": 4.91, "direction": "along ⟨011⟩", "saddle_above_the_lowest_form_eV": 1.96}], "neighbours_of_the_moving_ion": {"at_the_limiting_saddle": "2 O at 1.74 Å, 1 more O at 2.22 Å and 2 Si at 2.30 to 2.34 Å", "nearest_other_atom_there": "O at 2.30 Å", "nearest_O_there_had_they_not_moved": "1.51 to 1.54 Å", "nearest_O_when_it_is_on_its_lattice_site": "4 at 2.02 to 2.16 Å"}, "size_correction_in_the_barrier_eV": -0.15, "by_the_learned_potential_alone": {"barrier_in_all_three_directions_eV": 1.88, "energies_along_the_limiting_hop_without_size_correction_eV": [0.0, 0.14, 0.37, 0.78, 1.51, 2.03, 1.51, 0.79, 0.38, 0.14, 0.0], "limiting_hop_bows_by_Å": 0.4}}, "ground_state": {"method": "r²SCAN+U", "program": "dft", "energy_above_hull_meV_per_atom": 0, "magnetic_order": "antiferromagnetic"}, "notes_on_the_results": {"notes": ["The supercell's net moment is 0.0 μB with the vacancy at rest, and 0.0 at the saddle. Each was started from one pattern of spins, and other states of the spins or orbitals, which weren't searched, could shift the barrier.", "On the potential's vacancy and saddle, r²SCAN+U found forces of 0.29 eV/Å (rms). Relaxing them in r²SCAN+U moved atoms by up to 0.14 Å. That took 1 step for the vacancy and 2 steps for the saddle.", "Of 4 candidate hops, the potential has a finished band for each. With no correction for the cell's size, it has the limiting hop's top at 2.03 eV. The lowest hops that this calculation left to the potential are one of 5.32 Å along c, with its top at 2.03 eV; one of 5.20 Å along ⟨011⟩, at 4.36 eV by a path that bows 4.4 Å.", "The easiest path, which crosses the crystal along [101], takes 1.76 eV, by a calculation that rests partly on structures which only the potential relaxed.", "To the potential this lattice is squeezed, with a mean pressure of 5.3 GPa, which can shift its own values. PET-OMat learned the oxides and fluorides of V with a Hubbard U. PET-OMat takes no spins as input, and learned mostly from parallel ones.", "In the supercell the potential has 1.57 eV for the saddle that limits its own easiest path, and on the same structures, with no atom moved, a second potential, MACE-MPA-0, has 1.46 eV."]}, "run_times": {"this_property": ["The learned potential PET-OMat, relaxations and nudged elastic bands for a vacancy's hops, then single points of the smaller cell in MACE-MPA-0 (59 atoms, at least 4 paths, minima and saddles relaxed again with 299 atoms): 7.5 min on 16 vCPUs (Intel Xeon).", "The learned potential PET-OMat, finite-difference Hessian to precondition DFT's steps, 3 runs (59 atoms): 25 to 37 s each on 4 vCPUs, summing to 97 s.", "r²SCAN+U single point, 10 runs (59 atoms, 1 k-point, spin-polarised, charged cell): 26 to 69 s each on 4 vCPUs, summing to 6.3 min.", "Together these used 2.5 vCPU-hours."]}}